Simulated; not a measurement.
{"formula": "CdZnO2", "space_group": "P-4m2", "property": "piezoelectric response", "method": {"name": "r²SCAN, from the Berry phases and stresses of strained cells, the Born charges and the vibrations at Γ, at 0 K", "program": "dft", "known_error": "In our tests of r²SCAN on three crystals like wurtzite, d₃₃ was 2 to 20% from the measured one, and a soft crystal's coefficients, or those whose electrons' and atoms' parts largely cancel, can be much further off."}, "notes": ["The coefficients are the independent ones of one domain, in Voigt's notation, with x along a and y in the plane of a and b. e is for a held strain, and d for a free crystal.", "The remaining notes are on the crystal's structure and ground state.", "The gap of an oxide of Zn, Cd, In or tetravalent Sn in r²SCAN is often half the real one."], "caution": "The crystal's structure or ground state is in some doubt; see the notes after the results.", "structure": {"cell": {"a": 3.363, "c": 4.9}, "sites": [["Cd", "1a", 0, 0, 0], ["Zn", "1c", 0.5, 0.5, 0.5], ["O", "2g", 0, 0.5, 0.2851]], "relaxed_in": "r²SCAN", "starting_structure": "a calculated one from the Alexandria database"}, "values": {"largest_longitudinal_e_C_per_m2": 1.1, "largest_longitudinal_d_pC_per_N": 14.3, "largest_shear_d_pC_per_N": 29.2, "size_of_hydrostatic_d_pC_per_N": 0.0, "largest_longitudinal_g_mV_m_per_N": 112, "largest_thickness_coupling_k2_percent": 6.1, "largest_shear_thickness_coupling_k2_percent": 22.1, "largest_clamped_film_e31f_C_per_m2": 1.28, "largest_harvesting_figure_GPa": 15.0, "e_C_per_m2": {"e15": -1.04, "e31": -0.76}, "d_pC_per_N": {"d15": -29.2, "d31": -8.0}, "elastic_constants_GPa": {"C11": 176, "C12": 80.1, "C13": 120, "C33": 153, "C44": 35.8, "C66": 11.6}}, "ground_state": {"method": "r²SCAN", "program": "dft", "energy_above_hull_meV_per_atom": 74, "magnetic_order": "none"}, "notes_on_the_results": {"notes": ["The longitudinal e is largest in size along (x, y, z) = (0.82, 0.00, 0.58), at −1.10 C/m². Of that, +0.81 comes from the electrons with the atoms held, and −1.91 from the atoms' shifts, to which the vibration at 352 cm⁻¹ (85% O, by kinetic energy) gives −1.17.", "A plate's most nearly longitudinal thickness vibration has a coupling k² of up to 6.1%, with the plate's normal along (x, y, z) = (0.81, 0.00, 0.58). Along it, the static permittivity with the cell held is 11.7, and the stiffness against stretching is 181 GPa. A shear thickness vibration's k² is up to 22.1%, with the normal along a. Its motion is along (x, y, z) = (0.00, 0.00, 1.00), with an e of 1.04 C/m² in size and a stiffness at zero field of 35.8 GPa. The static permittivity along that normal is 12.1.", "In a film that its substrate holds in the plane, the transverse coefficient e₃₁,f, which is the charge on its faces for a stretch in the plane, is up to 1.28 C/m² in size, with the film's normal along (x, y, z) = (0.81, 0.00, 0.59). With that normal, e₃₁,f is +1.28 C/m² for a stretch along (x, y, z) = (−0.59, 0.00, 0.81), against +1.07 for one across that. Of the +1.28, −0.89 comes from the electrons with the atoms held, and +2.17 from the atoms' shifts, to which the vibration at 352 cm⁻¹ (85% O, by kinetic energy) gives +1.72. The harvesting figure e₃₁,f²/ε is up to 15.0 GPa, with the normal along (x, y, z) = (0.80, 0.00, 0.59), where the film's relative permittivity is 12.4.", "In size, the largest longitudinal d is 14.3 pC/N, along (x, y, z) = (0.82, 0.00, 0.58). The largest voltage coefficient g of a plate with electrodes on its faces, which is d over the free crystal's permittivity, both along its normal, is 112 mV m/N, along (x, y, z) = (0.79, 0.00, 0.61). The largest shear coefficient of any cut is 29.2 pC/N in size, with the field along a, and the shear in a plane that contains the field. The crystal isn't polar, so an equal pressure on all sides gives no polarisation.", "The remaining notes are on the crystal's structure and ground state.", "Another structure of this formula, one from Alexandria in space group Pna2_1, lies 33 meV per atom below the crystal."]}, "run_times": {"this_property": ["r²SCAN DFPT Γ-point phonons, permittivity and Born charges with their ground state (4 atoms, 640 k-points, further k-points of its own for the field's response): 33 s on 16 vCPUs (AMD EPYC).", "r²SCAN single point with Berry-phase polarisation, 5 runs (4 atoms, 1,764 k-points): 29 to 60 s each on 4 vCPUs (AMD EPYC), summing to 3.8 min.", "Together these used 24 vCPU-minutes."]}}